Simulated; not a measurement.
{"molecule": "SiH3(NC4H8)", "what": "How (pyrrolidino)silane ionises, takes up an electron and breaks into ions, in the gas", "formula": "C4H11NSi", "ligands": {"NC4H8": "pyrrolidino"}, "about": "Each species is calculated as one molecule in vacuum, in its lowest form found. Molecules are chosen to fill series, and some have never been made.", "series": ["The ions of SiH3X, in the gas", "Ions by the loss of H from SiH3X, in the gas", "Ions by the loss of X from SiH3X, in the gas"], "method": {"program": "PySCF 2.15.1, with density fitting. Our own code converges most of its orbitals, by direct minimisation, moves the atoms, and does some of its sums in a faster order.", "structures": "Relaxed in ωB97X-D3(BJ) and def2-TZVP (def2-SVP on C and H past 12 atoms), with core potentials beyond Kr, and with diffuse s and p functions for an anion. Differences of its forces gave the harmonic vibrations. Hirshfeld's charges and spins rest on spherical, spin-restricted Hartree–Fock atoms in their ground configurations, with fractional fillings.", "search": "A neutral's shapes, conformers and spins were searched with the learned potential OrbMol-v2, and then with DFT. Each ion was relaxed in its likely spins, first in def2-SVP, from the neutral's structure, from forms that the potential proposed and, with up to 8 atoms, from stretched and bent ones. It's the lowest form that any start reached, even if its bonds changed. Other isomers weren't searched for, and may lie lower.", "energies": "Differences of single points on those structures, with all electrons and scalar relativity (X2C), in x2c-TZVPPall with diffuse s, p and d functions (on H, x2c-TZVPall with a diffuse s). Each electronic state is the lowest found in ωB97X-D3(BJ), and the other methods start from it. Open shells are unrestricted, and so is a singlet where that was found to lower it. The main method is ωB97M-V, whose VV10 term is added after convergence, and B2GP-PLYP is a double hybrid. Each species has the spin that is lowest in ωB97M-V, unless all three other functionals put another lower. PBE0, and r²SCAN more so, tend to spread a hole or an extra electron too widely, which makes such ions too stable. An anion counts only if it holds its electron, in ωB97M-V and at its own structure, since the energy of one that doesn't depends on the basis.", "CCSD(T)": "On BHandHLYP's determinant of the same state, in x2c-QZVPPall with diffuse s to f functions (on H, x2c-TZVPPall with diffuse s and p). The empty orbitals are cut to the natural ones with fillings over about 10⁻⁴, and MP2 adds the rest. The valence is correlated, with the outer core of groups 1 to 12 and the filled d shell of groups 13 and 14. It isn't extrapolated to a complete basis.", "shared_terms": "Every method's value includes the same spin–orbit shift, from two-component X2C with Boettger's screening, in a split-valence basis, with 30% exact and 70% non-collinear Slater exchange, whose spin part is scaled where a transition metal's spin would otherwise change. In tests that scaling itself lowered a state by up to 0.14 eV (2% of an ionisation energy), and which states had it isn't recorded. The shift can also miss much of a degenerate level's lowering, which matters most in small radicals of heavy metals. Adiabatic values and thresholds are for 0 K, with the same unscaled zero-point energies. Vertical ones have none. An affinity is positive where the anion lies below the neutral.", "neutrals_whose_search_was_refined_in_PBE0-D3(BJ)_in_dft": ["SiH3(NC4H8)", "SiH3", "NC4H8"]}, "checks_against_measurements": ["On 58 measured vertical ionisation energies of main-group molecules (all closed-shell, and mostly halides, hydrides and organics), ωB97M-V is off by a mean of 0.14 eV (1.3%), which passes the limit of 3% that was set beforehand, as do its trends. It had no case like this one, so this counts as unchecked.", "On 34 measured adiabatic ionisation energies of main-group molecules (mostly small hydrides, halides and alkyls, and none of Ga, In, Sn or Zn), ωB97M-V is off by a mean of 0.16 eV (1.6%), which passes the limit of 3% that was set beforehand, as do its trends. It had no case like this one, so this counts as unchecked.", "On 16 measured thresholds of dissociative ionisation (of halomethanes, three hydrides and three carbonyls), ωB97M-V is off by a mean of 0.25 eV (2.1%), which passes the limit of 3% that was set beforehand, as do its trends. It had no case like this one, so this counts as unchecked.", "Vertical affinities and the other thresholds have no check of their own."], "check_of_the_search": "120 of these molecules, of up to 25 atoms, were drawn at random and calculated again from other starts, with twice the search. Of 63 main-group ones, 59 kept their ionisation energies and adiabatic affinity within 0.05 eV (about 0.5% of an ionisation energy), and in 1 a value changed by over 0.2 eV or only one search found the ion. Of 57 with a transition metal, 54 kept their ionisation energies and adiabatic affinity within 0.05 eV (about 0.5% of an ionisation energy), and in none a value changed by over 0.2 eV or only one search found the ion.", "check_in_a_second_code": "Psi4 1.11 repeated ωB97M-V's single points for 56 small molecules drawn at random, from its own first guess and with no search for the electronic state. Of 99 adiabatic ionisation energies and affinities, 88 agree within 0.02 eV (about 0.2% of an ionisation energy, or 1% of an affinity), and 9 differ by over 0.1 eV. In 8 of those Psi4's total energies are the higher, as they would be if it stopped in a higher state. The median difference is 0.3 meV. ", "ionisation": {"vertical_ionisation_energy": {"eV": {"ωB97M-V": 8.41, "PBE0-D3(BJ)": 8.22, "r²SCAN-D4": 8.12, "B2GP-PLYP-D3(BJ)": 8.4, "CCSD(T)": 8.5}, "agreement": "They agree on its sign, and span 0.38 eV (5% of ωB97M-V's).", "of_which_eV": {"spin–orbit": 0.0}}, "adiabatic_ionisation_energy": {"eV": {"ωB97M-V": 7.76, "PBE0-D3(BJ)": 7.6, "r²SCAN-D4": 7.5, "B2GP-PLYP-D3(BJ)": 7.74, "CCSD(T)": 7.85}, "agreement": "They agree on its sign, and span 0.35 eV (5% of ωB97M-V's).", "of_which_eV": {"zero-point": -0.04, "spin–orbit": 0.0}}, "the_ion's_relaxation_from_the_neutral's_structure_in_ωB97M-V_eV": -0.61, "the_orbital_that_is_emptied_in_ωB97M-V": {"percent_on": {"N 2p": 68, "H 1s": 24, "C 2p": 5}, "rms_radius_Å": 1.6, "without_that_electron_it_is_a": "doublet"}}, "attachment": {"notes": ["At the neutral's structure, SiH3(NC4H8)⁻ isn't bound in these calculations, so no vertical affinity is given.", "No form of SiH3(NC4H8)⁻ was found that holds its electron and lies less than 1 eV above SiH3(NC4H8), in ωB97X-D3(BJ) and without zero-point energy."]}, "breaking": {"a_threshold_is": "The least energy that an electron has to bring, for two parts at rest in their lowest forms. An ion can appear later than that, since no barrier or rate of breaking is calculated, and attachment happens only at the molecule's resonances, which aren't calculated either. A negative threshold means that the step gives out energy. To break a bond into neutrals or an ion pair, an electron usually has to excite the molecule first, which can take several eV more than the energy given. Only the breaks that are listed were calculated, and another, such as one within a ligand or the loss of H2 or HX, may need less.", "breaks": [{"parts": [{"species": "SiH2(NC4H8)", "name": "dihydrido(pyrrolidino)silicon", "spins": {"SiH2(NC4H8)": "doublet", "SiH2(NC4H8)⁺": "singlet", "SiH2(NC4H8)⁻": "singlet"}, "in_ωB97M-V_eV": {"adiabatic ionisation energy": 6.07, "adiabatic electron affinity": 1.2}}, {"species": "H", "name": "hydrogen atom", "spins": {"H": "doublet", "H⁺": "singlet", "H⁻": "singlet"}, "in_ωB97M-V_eV": {"adiabatic ionisation energy": 13.45, "adiabatic electron affinity": 0.76}}], "thresholds": [{"bond dissociation energy at 0 K": "SiH3(NC4H8) → SiH2(NC4H8) + H", "eV": {"ωB97M-V": 3.79, "PBE0-D3(BJ)": 3.55, "r²SCAN-D4": 3.55, "B2GP-PLYP-D3(BJ)": 3.68, "CCSD(T)": 3.79}, "agreement": "They agree on its sign, and span 0.24 eV (6% of ωB97M-V's).", "of_which_eV": {"zero-point": -0.26, "spin–orbit": 0.0}}, {"dissociative ionisation": "e⁻ + SiH3(NC4H8) → SiH2(NC4H8)⁺ + H + 2 e⁻", "eV": {"ωB97M-V": 9.86, "PBE0-D3(BJ)": 9.8, "r²SCAN-D4": 9.83, "B2GP-PLYP-D3(BJ)": 9.75, "CCSD(T)": 9.89}, "agreement": "They agree on its sign, and span 0.14 eV (1% of ωB97M-V's).", "of_which_eV": {"zero-point": -0.2, "spin–orbit": 0.0}, "dissociation_energy_of_SiH3(NC4H8)⁺_into_these_in_ωB97M-V_eV": 2.1}, {"dissociative ionisation": "e⁻ + SiH3(NC4H8) → SiH2(NC4H8) + H⁺ + 2 e⁻", "eV": {"ωB97M-V": 17.24, "PBE0-D3(BJ)": 17.19, "r²SCAN-D4": 17.16, "B2GP-PLYP-D3(BJ)": 17.26, "CCSD(T)": 17.39}, "agreement": "They agree on its sign, and span 0.23 eV (1% of ωB97M-V's).", "of_which_eV": {"zero-point": -0.26, "spin–orbit": 0.0}, "dissociation_energy_of_SiH3(NC4H8)⁺_into_these_in_ωB97M-V_eV": 9.48}, {"dissociative attachment": "e⁻ + SiH3(NC4H8) → SiH2(NC4H8)⁻ + H", "eV": {"ωB97M-V": 2.59, "PBE0-D3(BJ)": 2.54, "r²SCAN-D4": 2.57, "B2GP-PLYP-D3(BJ)": 2.67, "CCSD(T)": 2.62}, "agreement": "They agree on its sign, and span 0.13 eV (5% of ωB97M-V's).", "of_which_eV": {"zero-point": -0.33, "spin–orbit": 0.0}}, {"dissociative attachment": "e⁻ + SiH3(NC4H8) → SiH2(NC4H8) + H⁻", "eV": {"ωB97M-V": 3.03, "PBE0-D3(BJ)": 2.97, "r²SCAN-D4": 2.87, "B2GP-PLYP-D3(BJ)": 3.17, "CCSD(T)": 3.07}, "agreement": "They agree on its sign, and span 0.30 eV (10% of ωB97M-V's).", "of_which_eV": {"zero-point": -0.26, "spin–orbit": 0.0}}, {"ion pair": "e⁻ + SiH3(NC4H8) → SiH2(NC4H8)⁺ + H⁻ + e⁻", "eV": {"ωB97M-V": 9.09, "PBE0-D3(BJ)": 9.22, "r²SCAN-D4": 9.15, "B2GP-PLYP-D3(BJ)": 9.24, "CCSD(T)": 9.17}, "agreement": "They agree on its sign, and span 0.15 eV (2% of ωB97M-V's).", "of_which_eV": {"zero-point": -0.2, "spin–orbit": 0.0}}]}, {"parts": [{"species": "SiH3", "name": "silyl radical", "spins": {"SiH3": "doublet", "SiH3⁺": "singlet", "SiH3⁻": "singlet"}, "in_ωB97M-V_eV": {"adiabatic ionisation energy": 7.97, "adiabatic electron affinity": 1.45}}, {"species": "NC4H8", "name": "the neutral radical of the pyrrolidino ligand", "spins": {"NC4H8": "doublet", "NC4H8⁺": "singlet", "NC4H8⁻": "singlet"}, "in_ωB97M-V_eV": {"adiabatic ionisation energy, to NC4H8⁺ (rearranged)": 5.19, "adiabatic electron affinity": 0.5}, "notes": ["NC4H8⁺ has 1 stretched or broken C–H bond (2.02 Å) and 1 new N–H contact at a bonding distance (1.02 Å).", "In the search's def2-SVP, the lowest form with the neutral's bonds is a singlet 3.5 eV higher, which may not be a minimum."]}], "thresholds": [{"bond dissociation energy at 0 K": "SiH3(NC4H8) → SiH3 + NC4H8", "eV": {"ωB97M-V": 3.8, "PBE0-D3(BJ)": 3.55, "r²SCAN-D4": 3.39, "B2GP-PLYP-D3(BJ)": 3.77, "CCSD(T)": 3.8}, "agreement": "They agree on its sign, and span 0.41 eV (11% of ωB97M-V's).", "of_which_eV": {"zero-point": -0.22, "spin–orbit": 0.0}}, {"dissociative ionisation": "e⁻ + SiH3(NC4H8) → SiH3⁺ + NC4H8 + 2 e⁻", "eV": {"ωB97M-V": 11.77, "PBE0-D3(BJ)": 11.78, "r²SCAN-D4": 11.73, "B2GP-PLYP-D3(BJ)": 11.79, "CCSD(T)": 11.89}, "agreement": "They agree on its sign, and span 0.16 eV (1% of ωB97M-V's).", "of_which_eV": {"zero-point": -0.19, "spin–orbit": 0.0}, "dissociation_energy_of_SiH3(NC4H8)⁺_into_these_in_ωB97M-V_eV": 4.02}, {"dissociative ionisation": "e⁻ + SiH3(NC4H8) → SiH3 + NC4H8⁺ (rearranged) + 2 e⁻", "eV": {"ωB97M-V": 8.99, "PBE0-D3(BJ)": 8.85, "r²SCAN-D4": 8.79, "B2GP-PLYP-D3(BJ)": 8.95, "CCSD(T)": 9.02}, "agreement": "They agree on its sign, and span 0.23 eV (3% of ωB97M-V's).", "of_which_eV": {"zero-point": -0.11, "spin–orbit": 0.0}, "dissociation_energy_of_SiH3(NC4H8)⁺_into_these_in_ωB97M-V_eV": 1.23}, {"dissociative attachment": "e⁻ + SiH3(NC4H8) → SiH3⁻ + NC4H8", "eV": {"ωB97M-V": 2.35, "PBE0-D3(BJ)": 2.24, "r²SCAN-D4": 2.12, "B2GP-PLYP-D3(BJ)": 2.53, "CCSD(T)": 2.42}, "agreement": "They agree on its sign, and span 0.41 eV (17% of ωB97M-V's).", "of_which_eV": {"zero-point": -0.27, "spin–orbit": 0.0}}, {"dissociative attachment": "e⁻ + SiH3(NC4H8) → SiH3 + NC4H8⁻", "eV": {"ωB97M-V": 3.3, "PBE0-D3(BJ)": 3.14, "r²SCAN-D4": 2.94, "B2GP-PLYP-D3(BJ)": 3.24, "CCSD(T)": 3.18}, "agreement": "They agree on its sign, and span 0.36 eV (11% of ωB97M-V's).", "of_which_eV": {"zero-point": -0.29, "spin–orbit": 0.0}}, {"ion pair": "e⁻ + SiH3(NC4H8) → SiH3⁻ + NC4H8⁺ (rearranged) + e⁻", "eV": {"ωB97M-V": 7.54, "PBE0-D3(BJ)": 7.54, "r²SCAN-D4": 7.52, "B2GP-PLYP-D3(BJ)": 7.71, "CCSD(T)": 7.64}, "agreement": "They agree on its sign, and span 0.19 eV (3% of ωB97M-V's).", "of_which_eV": {"zero-point": -0.16, "spin–orbit": 0.0}}]}], "notes": ["In ωB97M-V the lowest dissociative ionisation here is e⁻ + SiH3(NC4H8) → SiH3 + NC4H8⁺ (rearranged) + 2 e⁻, at 8.99 eV. It's the lowest in the other methods too.", "Of the thresholds given, the lowest whose ion keeps its own bonds is e⁻ + SiH3(NC4H8) → SiH2(NC4H8)⁺ + H + 2 e⁻, at 9.86 eV.", "In ωB97M-V the lowest dissociative attachment here is e⁻ + SiH3(NC4H8) → SiH3⁻ + NC4H8, at 2.35 eV. It's the lowest in the other methods too."]}, "structures": [{"species": "SiH3(NC4H8)", "spin": "singlet", "in_ωB97X-D3(BJ)": {"parts": [{"part": "Si", "count": 1, "Hirshfeld_charge_e": 0.34}, {"part": "H", "count": 3, "distances_Å": {"Si–H": 1.496}, "Hirshfeld_charge_e": -0.09}, {"part": "NC4H8", "count": 1, "distances_Å": {"Si–N": 1.713}, "Hirshfeld_charge_e": -0.08}], "angles_degrees": {"H–Si–H": [107, 111], "H–Si–N": [108, 115]}, "zero_point_energy_eV": 3.965, "atoms_Å": "Si 0.000 0.000 0.000; H -0.038 -0.898 -1.196; H -1.226 0.841 -0.036; H 1.224 0.837 -0.112; C 0.881 -1.712 3.524; C -0.667 -1.703 3.573; C -1.103 -1.472 2.114; N 0.045 -0.811 1.509; C 1.227 -1.476 2.041; H 1.290 -0.901 4.143; H 1.310 -2.656 3.894; H -1.026 -0.881 4.210; H -1.084 -2.638 3.977; H -2.006 -0.847 2.025; H -1.317 -2.443 1.622; H 1.408 -2.446 1.533; H 2.124 -0.854 1.899"}}, {"species": "SiH3(NC4H8)⁺", "spin": "doublet", "⟨S²⟩_in_ωB97M-V": 0.75, "starts_relaxed": {"by the learned potential": 20, "by DFT": 2}, "in_ωB97X-D3(BJ)": {"parts": [{"part": "Si", "count": 1, "Hirshfeld_charge_e": 0.48, "Hirshfeld_spin": 0.04}, {"part": "H", "count": 3, "distances_Å": {"Si–H": 1.477}, "Hirshfeld_charge_e": -0.03, "Hirshfeld_spin": 0.03}, {"part": "NC4H8", "count": 1, "distances_Å": {"Si–N": 1.828}, "Hirshfeld_charge_e": 0.61, "Hirshfeld_spin": 0.93}], "angles_degrees": {"H–Si–H": [114, 115], "H–Si–N": [103, 104, 105]}, "zero_point_energy_eV": 3.924, "atoms_Å": "Si 0.000 0.000 0.000; H 0.082 1.391 0.491; H -1.379 -0.479 -0.203; H 0.943 -0.312 -1.088; C 0.727 -1.825 3.630; C 1.939 -2.327 2.837; C 1.982 -1.372 1.642; N 0.601 -0.978 1.423; C -0.244 -1.401 2.527; H 0.993 -0.954 4.250; H 0.291 -2.588 4.289; H 1.781 -3.358 2.484; H 2.874 -2.308 3.412; H 2.413 -1.765 0.707; H 2.537 -0.437 1.874; H -0.844 -2.254 2.146; H -0.965 -0.604 2.779"}}], "run_times": ["ωB97X-D3(BJ) relaxations of a neutral species, with its vibrations, and its single points in four functionals and with spin–orbit coupling, and its ions at that structure, its Hartree–Fock orbitals and its dipole in small fields, in PySCF, 2 runs (16 to 17 atoms): 366 to 544 s each on 8 vCPUs (Intel Xeon).", "CCSD(T) in a quadruple-zeta basis, in PySCF, 9 runs (16 to 17 atoms): 144 to 1,424 s each on 16 vCPUs (AMD EPYC, Intel Xeon).", "search over the ions' shapes, conformers and spins, with the learned potential OrbMol-v2, 4 runs (4 to 17 atoms): 14 to 75 s each on 4 vCPUs (AMD EPYC).", "ωB97X-D3(BJ) relaxations of a cation, with its vibrations, and its single points in four functionals and with spin–orbit coupling, in PySCF, 2 runs (16 to 17 atoms): 293 to 460 s each on 8 vCPUs (AMD EPYC).", "ωB97X-D3(BJ) relaxations of an anion, in PySCF (17 atoms): 191 s on 8 vCPUs (AMD EPYC).", "search over shapes, conformers and spins, with the learned potential OrbMol-v2 (16 atoms): 45 s on 4 vCPUs (AMD EPYC).", "ωB97X-D3(BJ) relaxations of an anion, with its vibrations, and its single points in four functionals and with spin–orbit coupling, in PySCF (16 atoms): 440 s on 8 vCPUs (AMD EPYC).", "ωB97X-D3(BJ) relaxations of a neutral species, with its vibrations, and its single points in four functionals and with spin–orbit coupling, and its ions at that structure, its Hartree–Fock orbitals and its dipole in small fields, in PySCF, 3 runs (1 to 13 atoms): 6 to 532 s each on 4 vCPUs (AMD EPYC, Intel Xeon).", "CCSD(T) in a quadruple-zeta basis, in PySCF, 6 runs (1 to 4 atoms): 4 to 25 s each on 4 vCPUs (AMD EPYC).", "ωB97X-D3(BJ) relaxations of a cation, with its vibrations, and its single points in four functionals and with spin–orbit coupling, in PySCF, 3 runs (1 to 13 atoms): 4 to 335 s each on 4 vCPUs (AMD EPYC).", "ωB97X-D3(BJ) relaxations of an anion, with its vibrations, and its single points in four functionals and with spin–orbit coupling, in PySCF, 3 runs (1 to 13 atoms): 4 to 395 s each on 4 vCPUs (AMD EPYC).", "CCSD(T) in a quadruple-zeta basis, in PySCF, 6 runs (13 atoms): 98 to 626 s each on 8 vCPUs (AMD EPYC)."]}